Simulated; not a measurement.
{"formula": "Li3CoCr3O8", "space_group": "R-3m", "property": "effective masses", "method": {"name": "r²SCAN+U without spin–orbit coupling or phonons, as the bare bands' conductivity masses, averaged over each edge's carriers at 300 K", "program": "The DFT code and BoltzTraP2 26.3.1"}, "notes": ["A carrier's mass is the harmonic mean over directions.", "The distance to the next band is the least at one k-point, among the states within 0.1 eV of the edge.", "The masses are averaged over magnetic domains.", "The moments are held in their order, which a real crystal may have lost at 300 K. Another order, even of nearly the same energy, can halve or double a heavy mass.", "These masses can depend strongly on the U, and with the same U two codes differed by a quarter in one of our tests. Real carriers in such a crystal may hop as small polarons, which are left out.", "The remaining notes are on the crystal's structure and ground state.", "In our tests on oxides, the gap in r²SCAN with a U missed measured ones by 0.5 eV on average, and was about as often too wide as too narrow.", "r²SCAN+U can choose the wrong magnetic order, or give one to a crystal that really has none."], "caution": "Some of these results are doubtful; see the notes after them.", "values": {"electron_mass_mₑ": 2.0, "electron_masses_by_direction_mₑ": {"in the ab plane": 1.8, "along c": 2.5}, "electron_density_of_states_mass_mₑ": 2.1, "effective_density_of_conduction_states_at_300_K_per_cm3": 7.6e+19, "distance_to_the_next_conduction_band_of_its_spin_eV": 0.16, "hole_mass_mₑ": 3.8, "hole_masses_by_direction_mₑ": {"in the ab plane": 3.4, "along c": 5.3}, "hole_density_of_states_mass_mₑ": 4.6, "effective_density_of_valence_states_at_300_K_per_cm3": 2.5e+20, "distance_to_the_next_valence_band_of_its_spin_eV": 0.07}, "structure": {"cell": {"a": 5.766, "c": 14.352}, "sites": [["Li", "9d", 0.5, 0, 0.5], ["Co", "3a", 0, 0, 0], ["Cr", "9e", 0.5, 0, 0], ["O", "6c", 0, 0, 0.2575], ["O", "18h", 0.159, 0.841, 0.0714]], "relaxed_in": "r²SCAN+U (U = 2.3 eV on Co and 1 eV on Cr)", "starting_structure": "a calculated one from the Materials Project"}, "ground_state": {"method": "r²SCAN+U", "program": "dft", "energy_above_hull_meV_per_atom": 52, "magnetic_order": "antiferromagnetic", "kind_of_order_is_decided_in_this_method": false}, "notes_on_the_results": {"notes": ["The gap of these bands, 1.03 eV, is well under HSE06's, 2.30, but HSE06 can overstate the gaps of such compounds, so either may be the nearer.", "The magnetic cell is twice as large as the crystal's primitive cell. That folds the bands, so the next band can be the same one, brought from another wavevector.", "The remaining notes are on the crystal's structure and ground state.", "The magnetic order is undecided, since the states that were compared may fill their orbitals differently.", "In its magnetic order, a distortion strains the crystal by up to 0.2% and shifts atoms by up to 0.02 Å, which is averaged out in the structure that is given."], "on_the_method": {"known_error": "We have no test on magnets or on bands as narrow as its holes', whose masses depend strongly on the functional and the U, and whose real carriers often hop as small polarons."}}, "run_times": {"this_property": ["r²SCAN+U single point with band energies, 5 runs (30 atoms, 216 k-points, spin-polarised): from 78 s (bands at 63 k-points) to 6.9 min (bands at 320 k-points) on 16 vCPUs (Intel Xeon), summing to 17 min.", "BoltzTraP2, band interpolation and Boltzmann transport (30 atoms, 18 bands, 537 irreducible k-points): 12 s on 4 vCPUs (AMD EPYC).", "Together these used 4.5 vCPU-hours."]}}